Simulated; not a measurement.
{"material": "amorphous Ta₀.₈Dy₀.₂O₂.₃ on 4H-SiC", "family": "amorphous insulators on GaN and silicon carbide", "design": {"channel": "4H-SiC", "host": "Ta", "guest": "Dy", "share": 0.2, "nitrogen": 0}, "what": "band alignment of amorphous Ta₀.₈Dy₀.₂O₂.₃ on 4H-SiC(0001)", "method": "The line-up is the mean of 10 stacks in r²SCAN, and the insulator's edges are the median of 6 vibrating cells in dielectric-dependent PBE0. All were quenched with the learned potential PET-MAD. The channel's edges are HSE06's, with spin–orbit coupling. The code is our DFT code, but for the channel's lattice and spin–orbit shift and the permittivity, which are VASP's. The interfaces are abrupt, with no interlayer. A stack has a gap if r²SCAN gives it over 0.3 eV at its one k-point. The others are averaged in, and the barriers are unsound if they are the majority. The optical permittivity is from r²SCAN in VASP.", "check_against_measurements": {"summary": "Barriers for holes were compared with 18 photoemission values from three groups, mostly of simple oxides on GaN. A change of insulator within one group's values was 0.63 eV off, against 1.03 eV for predicting no change, but among the metal oxides alone it was hardly better than predicting no change. Barriers for electrons failed the same check (1.6 eV off, no better than no change), and oxynitrides, the interface's own dipole and the other properties are unchecked.", "properties": {"barrier for holes": {"bar": "missed, with an error in a change of 0.63 eV, where 0.5 was allowed and predicting no change gives 1.03", "least_change_taken_as_resolved": "0.65 eV"}}, "failed": {"barrier for electrons": "an error in a change of 1.63 eV, against a bar of 0.50 and 1.60 for predicting no change"}}, "known_limit": "Against 12 measured cases on GaN and SiC, ten of this method's conduction edges were within about 0.8 eV, as often high as low. MgO's was about 3 eV too low, and that of an oxide of Al and Ti 1.5 eV too high. So a change in the barrier for electrons between insulators was no better than predicting none. Where our DFT code holds a lanthanide's 4f shell in the core, it uses pslibrary's PAW files with an added f projector. That projector was set by agreement with VASP, so a repeat in VASP isn't wholly independent.", "caveats": ["The learned potential treated Dy as Y. DFT has Dy with its 4f shell in the core, so the edges leave out any 4f levels.", "By our own rule, a cell is partly crystallised if its cations' strongest Bragg peak is over half a perfect crystal's. Glassy ones have 0.15 to 0.4 of it, and some lie between.", "The hybrid's gaps of these glasses can miss those of real films by about 2 eV either way. Silica's is 9.9 eV against a measured 8.9 (Afanas'ev and Stesmans, 2000), and MgO's barriers on GaN are 2.3 eV for holes and 0.1 for electrons, against a measured 1.2 and 2.8 (Supardan and colleagues, 2019)."], "percent_of_stacks_with_a_gap": 100.0, "channel_gap_ev": 3.137, "values": {"electron_barrier_ev": 0.211, "hole_barrier_ev": 2.277, "insulator_gap_ev": 5.625, "density_g_cm3": 7.283, "optical_permittivity": 3.947}, "standard_errors_of_sampling": {"electron_barrier_ev": 0.11, "hole_barrier_ev": 0.096, "insulator_gap_ev": 0.139, "density_g_cm3": 0.147, "optical_permittivity": 0.074}, "partly_crystallised_but_counted_with_the_rest": {"stacks": "0 of 10", "cells_of_the_glass": "0 of 6"}, "definitions": "The barrier for holes is the channel's valence edge less the insulator's, and that for electrons is the insulator's conduction edge less the channel's. By our own rule, the glass's valence edge passes over one filled level for every 20 anions, which in oxides usually puts it 0.2 to 0.7 eV under the highest, and with nitrogen can put it further. Its conduction edge passes over up to as many empty levels that are spread over fewer than ten atoms.", "run_times": ["r²SCAN and HSE06 on the channel's crystal in our DFT code (8 atoms): 8 s on 16 vCPUs (Intel Xeon).", "melt, quench and vibrations of the glass with PET-MAD, 6 runs (99 atoms): 904 to 1,791 s each on 4 vCPUs (AMD EPYC, Intel Xeon).", "r²SCAN relaxation of the glass in our DFT code, 6 runs (99 atoms): 197 to 873 s each on 16 vCPUs (Intel Xeon).", "levels of the glass in our DFT code, once with HSE06 and twice with dielectric-dependent PBE0, 6 runs (99 atoms): 336 to 474 s each on 16 vCPUs (Intel Xeon).", "melt and quench of the insulator on the channel with PET-MAD, 10 runs (279 atoms): 509 to 1,966 s each on 16 vCPUs (AMD EPYC, Intel Xeon).", "r²SCAN relaxation of the stack in our DFT code, 10 runs (375 atoms): 226 to 794 s each on 16 vCPUs (Intel Xeon)."]}